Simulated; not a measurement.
{"formula": "SmCr2Si2", "space_group": "I4/mmm", "property": "altermagnetism and spin splitting", "method": {"name": "r²SCAN", "program": "our DFT code", "known_error": "Its classing of a given order agreed with a second analysis for all 137 antiferromagnets in our tests, so it is as sure as the calculated order and structure."}, "notes": ["In the calculated order, spins are opposed in all of the Cr–Cr pairs at 2.86 Å and in none at 4.04 Å. The real crystal's pattern can be another.", "The class leaves out the moments of the 4f electrons that are held in the core, and so holds only while those have no order of their own.", "The remaining notes are on the crystal's structure and ground state.", "Sm is calculated as trivalent, with its 4f electrons held in the core, so their moment and levels are left out. Its PAW file is pslibrary's, regenerated with an added f projector that was set by agreement with VASP.", "r²SCAN can give a metal moments that are too large, or that the real one lacks, and can choose the wrong order.", "r²SCAN's large moments on Cr made several metals' volumes over 5% too large in our tests."], "values": {"is_altermagnet_without_4f_moments": false, "largest_spin_moment_within_a_sphere_without_4f_moments_μB": 2.98}, "structure": {"cell": {"a": 4.039, "c": 10.737}, "sites": [["Sm", "2a", 0, 0, 0], ["Cr", "4d", 0, 0.5, 0.25], ["Si", "4e", 0, 0, 0.3875]], "relaxed_in": "r²SCAN", "starting_structure": "a calculated one from the Materials Project"}, "ground_state": {"method": "r²SCAN", "program": "our DFT code", "energy_above_hull_meV_per_atom": 0, "magnetic_order_without_4f_moments": "antiferromagnetic"}, "notes_on_the_results": {"notes": ["It isn't an altermagnet, since an inversion takes one spin's atoms to the other's, which makes the two spins' bands the same at every k-point. None of the orders that were searched is one."]}}